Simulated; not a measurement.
{"material": "La on c-BN(001)", "family": "contacts to nitride semiconductors", "design": {"semiconductor": "c-BN", "face": "(001)", "contact": "La"}, "name": "La on c-BN(001)", "semiconductor": "c-BN", "semiconductor_face": "(001)", "contact": "La", "contact_structure": "fcc", "contact_space_group": "Fm-3m", "spin": "none, so any magnetic order is left out", "terminating_element": null, "segregated_element": null, "method": "Periodic cells of alternating semiconductor and contact, each with two interfaces and its own orientation of the contact, which takes the strain. The learned potential PET-MAD chose each cell's endings and arrangement. Our DFT code then relaxed all but the semiconductor's middle in r²SCAN (PAW, 480 eV). A barrier joins r²SCAN's Fermi level to the bulk's HSE06 band edges through the electrostatic potential in that middle, with spin–orbit coupling in the valence edge. It and the interface energy are means of the cell's two interfaces. The interface energy is against the bulk semiconductor and the strained contact, whose strain energy is the learned potential's, at the chemical potentials given, which are in the middle of any range that is left free, and against the pure element for any added atoms. That with no reservoir has each cell at the potentials that favour it least, of those that the two crystals allow. A relaxation has settled once its forces are under 0.12 eV/Å and the next step promises under 0.03 eV, or once they are under 0.35 eV/Å and two steps have gained under 0.03 eV.", "check_against_measurements": {"summary": "This method failed its comparison with measurements on such contacts. Against published electron barriers of 13 contacts on GaN and AlN, it was 1.16 eV off (root mean square), though studies of n-type and p-type layers differ by more than that among themselves. Within one study, the difference between two contacts was 1.00 eV off, which is worse than the 0.42 eV of predicting none. AlGaN₂, BN, most compounds and interface energies are unchecked. That comparison came before the search was made to favour stoichiometric faces, and a rerun of most of its cases was still worse than predicting none. The calculated gaps of GaN and AlN are 3.15 and 5.61 eV, against a measured 3.43 (Liu et al., MRS Proceedings) and 6.02 (Physical Review B 82, 075208, 2010). So these values are this method's, and aren't known to be a real contact's.", "properties": {}}, "notes": ["every interface is clean and at 0 K; the search lets the outer 3 to 4 Å of each crystal mix, which for a reactive metal can take up most or all of the contact, as that may be only 11 Å thick", "the search is short and can miss the lowest arrangement, and the barriers have no image lowering or band bending", "the k-mesh is shifted to leave out the zone's centre, so states at a band's very edge aren't sampled; a negative barrier means that the Fermi level lies in the band, and its size is rough", "VASP supplied the band edges' small steps from the k-mesh to the true extrema, and the spin–orbit shift", "in choosing the cells, any more or less N than a stoichiometric face has was priced at whichever end of the semiconductor's range of chemical potentials favours it least"], "caution": "Some of these results are doubtful; see the notes after them.", "electron_barrier_eV": 4.42, "hole_barrier_eV": 1.36, "hse06_band_gap_eV": 5.78, "interface_energy_J_per_m2": -0.08, "interface_energy_with_no_reservoir_J_per_m2": 1.54, "values_are": "means over the cells", "cells_without_a_result": 0, "barrier_standard_error_eV": 0.27, "barrier_standard_error_is": "from the 0.27 eV by which such a contact's cells usually scatter", "chemical_potentials_against_the_elements_eV": {"B": -1.32, "N": -1.32, "La": 0.0}, "cells": [{"contact_face": "(100)", "contact_strains_percent": [-3.3, -3.3], "area_angstrom2": 26.1, "formula": "B36La10N40", "electron_barrier_eV": 4.42, "hole_barrier_eV": 1.36, "interface_energy_J_per_m2": -0.08, "k_mesh": [6, 6, 1], "largest_force_eV_per_angstrom": 0.158, "relaxation_settled": true, "thickest_mixed_layer_angstrom": 0.2, "contact_atoms": 10, "contact_atoms_over_3.6_angstrom_from_the_semiconductors": 2, "structure_from_the_learned_potential": {"lattice_angstrom": [[5.11, 0.0, 0.0], [0.0, 5.11, 0.0], [-1.205, -1.28, 29.742]], "species": ["La", "La", "N", "N", "La", "La", "B", "B", "N", "N", "N", "N", "B", "B", "B", "B", "N", "N", "N", "N", "B", "B", "B", "B", "N", "N", "N", "N", "B", "B", "B", "B", "N", "N", "N", "N", "B", "B", "B", "B", "N", "N", "N", "N", "B", "B", "B", "B", "N", "N", "N", "N", "B", "B", "B", "B", "N", "N", "N", "N", "B", "B", "B", "B", "N", "N", "N", "N", "B", "B", "B", "B", "N", "N", "N", "N", "B", "B", "La", "La", "N", "N", "La", "La", "La", "La"], "cartesian_positions_angstrom": [[-0.057, 5.1, -11.172], [2.498, 2.545, -11.172], [2.489, 2.553, -8.571], [-0.066, -0.002, -8.571], [-0.05, 2.553, -8.394], [2.505, 5.108, -8.394], [2.53, 2.555, -7.11], [-0.025, 0.0, -7.11], [5.11, 3.886, -6.31], [2.555, 1.331, -6.31], [5.11, 1.225, -6.311], [2.555, 3.78, -6.311], [3.832, 1.278, -5.419], [1.277, 1.276, -5.418], [3.832, 3.831, -5.418], [1.277, 3.833, -5.419], [1.29, -0.001, -4.507], [3.845, 2.554, -4.507], [3.82, 0.0, -4.508], [1.265, 2.555, -4.508], [2.555, 2.555, -3.615], [2.556, 0.0, -3.608], [5.11, 2.555, -3.608], [5.11, 0.0, -3.615], [2.555, 3.832, -2.71], [2.555, 1.278, -2.71], [5.11, 3.832, -2.71], [5.11, 1.278, -2.71], [3.832, 1.278, -1.807], [3.832, 3.832, -1.807], [1.278, 1.278, -1.807], [1.278, 3.832, -1.807], [3.832, 2.555, -0.903], [3.832, 5.11, -0.903], [1.278, 2.555, -0.903], [1.278, 5.11, -0.903], [0.0, 0.0, 0.0], [0.0, 2.555, 0.0], [2.555, 0.0, 0.0], [2.555, 2.555, 0.0], [0.0, 1.278, 0.903], [0.0, 3.832, 0.903], [2.555, 1.278, 0.903], [2.555, 3.832, 0.903], [1.278, 3.832, 1.807], [1.278, 1.278, 1.807], [3.832, 3.832, 1.807], [3.832, 1.278, 1.807], [1.278, 5.11, 2.71], [1.278, 2.555, 2.71], [3.832, 5.11, 2.71], [3.832, 2.555, 2.71], [2.556, 2.555, 3.612], [2.556, 0.0, 3.612], [0.001, 2.555, 3.612], [0.001, 0.0, 3.612], [2.555, 1.278, 4.51], [5.112, 1.277, 4.51], [2.556, 3.832, 4.51], [5.108, 3.833, 4.51], [3.834, 1.278, 5.41], [1.278, 3.833, 5.41], [1.279, 1.278, 5.418], [3.833, 3.832, 5.417], [3.834, 2.542, 6.309], [3.833, 0.012, 6.309], [1.279, 5.098, 6.309], [1.278, 2.568, 6.309], [0.002, 2.555, 7.22], [2.557, 5.11, 7.22], [5.112, -0.001, 7.22], [2.557, 2.554, 7.22], [2.504, 1.278, 8.112], [5.06, 3.833, 8.112], [0.055, 1.277, 8.113], [2.61, 3.832, 8.113], [3.835, 3.83, 8.912], [1.28, 1.275, 8.912], [3.835, 1.273, 10.198], [1.28, 3.828, 10.198], [3.835, 3.827, 10.373], [1.28, 1.272, 10.373], [3.844, 3.82, 12.987], [1.289, 1.265, 12.987], [3.846, 1.268, 15.777], [1.291, 3.822, 15.777]]}, "structure_relaxed_in_r2scan": {"lattice_angstrom": [[5.11, 0.0, 0.0], [0.0, 5.11, 0.0], [-1.2, -1.276, 29.764]], "species": ["La", "La", "N", "N", "La", "La", "B", "B", "N", "N", "N", "N", "B", "B", "B", "B", "N", "N", "N", "N", "B", "B", "B", "B", "N", "N", "N", "N", "B", "B", "B", "B", "N", "N", "N", "N", "B", "B", "B", "B", "N", "N", "N", "N", "B", "B", "B", "B", "N", "N", "N", "N", "B", "B", "B", "B", "N", "N", "N", "N", "B", "B", "B", "B", "N", "N", "N", "N", "B", "B", "B", "B", "N", "N", "N", "N", "B", "B", "La", "La", "N", "N", "La", "La", "La", "La"], "cartesian_positions_angstrom": [[-0.083, 5.109, -11.185], [2.472, 2.554, -11.185], [2.45, 2.555, -8.559], [-0.105, -0.0, -8.559], [-0.081, 2.555, -8.388], [2.474, 5.11, -8.388], [2.514, 2.555, -7.084], [-0.041, 0.001, -7.084], [5.118, 3.88, -6.322], [2.562, 1.324, -6.323], [5.115, 1.231, -6.321], [2.56, 3.786, -6.322], [3.833, 1.281, -5.417], [1.28, 1.272, -5.42], [3.834, 3.829, -5.42], [1.279, 3.834, -5.416], [1.291, -0.001, -4.512], [3.848, 2.556, -4.513], [3.823, -0.001, -4.518], [1.266, 2.551, -4.516], [2.556, 2.555, -3.617], [2.558, -0.0, -3.612], [5.112, 2.555, -3.609], [5.11, 0.0, -3.616], [2.555, 3.832, -2.71], [2.555, 1.278, -2.71], [5.11, 3.832, -2.71], [5.11, 1.278, -2.71], [3.832, 1.278, -1.807], [3.832, 3.832, -1.807], [1.278, 1.278, -1.807], [1.278, 3.832, -1.807], [3.832, 2.555, -0.903], [3.832, 5.11, -0.903], [1.278, 2.555, -0.903], [1.278, 5.11, -0.903], [0.0, 0.0, 0.0], [0.0, 2.555, 0.0], [2.555, 0.0, 0.0], [2.555, 2.555, 0.0], [0.0, 1.278, 0.903], [0.0, 3.832, 0.903], [2.555, 1.278, 0.903], [2.555, 3.832, 0.903], [1.278, 3.832, 1.807], [1.278, 1.278, 1.807], [3.832, 3.832, 1.807], [3.832, 1.278, 1.807], [1.278, 5.11, 2.71], [1.278, 2.555, 2.71], [3.832, 5.11, 2.71], [3.832, 2.555, 2.71], [2.555, 2.557, 3.61], [2.555, -0.0, 3.61], [0.001, 2.555, 3.61], [0.0, 0.002, 3.61], [2.554, 1.279, 4.51], [5.114, 1.278, 4.514], [2.559, 3.833, 4.514], [5.109, 3.833, 4.51], [3.832, 1.281, 5.412], [1.278, 3.837, 5.412], [1.281, 1.285, 5.416], [3.836, 3.836, 5.415], [3.832, 2.549, 6.312], [3.831, 0.012, 6.316], [1.277, 5.108, 6.313], [1.277, 2.57, 6.316], [-0.002, 2.562, 7.22], [2.553, 5.116, 7.221], [5.11, 0.006, 7.219], [2.556, 2.56, 7.219], [2.507, 1.284, 8.123], [5.062, 3.84, 8.123], [0.04, 1.284, 8.122], [2.597, 3.838, 8.122], [3.829, 3.836, 8.884], [1.274, 1.28, 8.883], [3.829, 1.278, 10.192], [1.274, 3.832, 10.191], [3.829, 3.831, 10.361], [1.274, 1.275, 10.36], [3.83, 3.832, 12.985], [1.275, 1.277, 12.984], [3.829, 1.277, 15.784], [1.274, 3.832, 15.784]]}}], "notes_on_the_results": {"notes": ["in cell 1 one or more of the contact's atoms have at least four N neighbours, as in their nitride, which the mixed layer's thickness can miss; the barrier is that of this reacted interface", "in cell 1 the two interfaces together hold much more N than the semiconductor's formula gives, as the search could add and remove atoms; a real contact with less N to draw on could have another barrier", "a negative interface energy may mean that the two crystals gain by reacting, or may come from where a free chemical potential was put in its range. The barrier is that of the arrangements found, and another search could give a different one", "the search could add or remove atoms at the chemical potentials given, as if from a reservoir, and the interface energy includes what that gained; had the two crystals been their only source, with pure elements left over, the same cells would give 1.54 J/m², or less if those elements reacted in turn"]}, "run_times": ["structure search with the learned potential PET-MAD, 2 runs (86 to 126 atoms): 559 to 749 s each on 16 vCPUs (AMD EPYC).", "r²SCAN relaxation in our DFT code (86 atoms): 111 s on 16 vCPUs (AMD EPYC).", "r²SCAN single point in our DFT code (86 atoms): 322 s on 16 vCPUs (Intel Xeon)."]}